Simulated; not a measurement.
{"formula": "BaIr2GeP", "space_group": "I4mm", "property": "electric field gradients and quadrupole couplings", "method": {"name": "r²SCAN", "program": "dft", "known_error": "These runs use's own PAW data, which differ from the ground state's."}, "notes": ["The gradients are for atoms at rest. Vzz is the tensor's principal value of largest size. A coupling is the size of eQVzz/h, for the isotope's tabulated quadrupole moment Q (Stone, IAEA, INDC(NDS)-0833, 2021).", "Spin–orbit coupling is left out, which can move the gradients at and beside Ir. In our tests it moved some heavy elements' by next to nothing, and Bi's in Bi₂Se₃ by over half."], "caution": "Some of these results are doubtful; see the notes after them.", "structure": {"cell": {"a": 4.036, "c": 12.884}, "sites": [["Ba", "2a", 0, 0, 0], ["Ir", "4b", 0, 0.5, 0.2365], ["Ge", "2a", 0, 0, 0.3484], ["P", "2a", 0, 0, 0.6475]], "relaxed_in": "r²SCAN", "starting_structure": "a calculated one from the Open Quantum Materials Database"}, "values": {"sites": {"Ba": {"Vzz_1e21_V_per_m2": -9.68, "asymmetry": 0.0, "isotope": "137Ba", "quadrupole_coupling_size_MHz": 55.2, "highest_NQR_line_MHz": 27.6}, "Ir": {"Vzz_1e21_V_per_m2": 11.9, "asymmetry": 0.41, "Vzz_axis": "along c", "isotope": "191Ir", "quadrupole_coupling_size_MHz": 234, "highest_NQR_line_MHz": 120}, "Ge": {"Vzz_1e21_V_per_m2": -4.09, "asymmetry": 0.0, "isotope": "73Ge", "quadrupole_coupling_size_MHz": 19.4, "highest_NQR_line_MHz": 3.23}, "P": {"Vzz_1e21_V_per_m2": -2.56, "asymmetry": 0.0}}}, "ground_state": {"method": "r²SCAN", "program": "dft", "energy_above_hull_meV_per_atom": 0, "magnetic_order": "none"}, "notes_on_the_results": {"notes": ["By Löwdin's projections in the DFT code, Ir's d orbitals hold 8.07 electrons, and dxy + dx²−y² − (dxz + dyz)/2 − dz² is −0.22, with z along the axis of Vzz. These counts move charge from anions to cations, so they compare only between sites with like neighbours, and to about 0.03 electron. A positive imbalance makes Vzz more positive, but uneven p orbitals, which aren't counted, often outweigh it.", "The gradient at Ir is less sure than the known error says.", "At Ba, Ge and P, a coarser mesh of k-points may change the gradient by up to a quarter, or by 0.04 × 10²¹ V/m² where it is small."]}, "run_times": {"this_property": ["r²SCAN single point with electric field gradients (5 atoms, 4,000 k-points): 61 s on 4 vCPUs (Intel Xeon).", "r²SCAN single point with electric field gradients on a coarser k-mesh as a check (5 atoms, 1,944 k-points): 29 s on 4 vCPUs (Intel Xeon).", "r²SCAN single point (5 atoms, 864 k-points): 22 s on 4 vCPUs (AMD EPYC).", "Together these used 7.5 vCPU-minutes."]}}